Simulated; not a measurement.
{"fragment": "SiH3F", "formula": "SiH3F", "face": "C49-TiSi₂(021)", "about": "Part of a network of reactions for the thermal atomic layer deposition of TiSi2 on itself. The slab was cut from the crystal at rev-vdW-DF2's lattice (a = 3.537, b = 13.585, c = 3.572 Å), and is 8.6 Å thick, with its lowest 56% of atoms held and Si outermost. In rev-vdW-DF2 it had the lowest surface energy, by only 0.1%, of 34 endings of 9 low-index faces that aren't polar, each in its smallest cell, at chemical potentials midway between those of the film's equilibria with its two neighbouring solids. In rev-vdW-DF2's tests of this slab with Cl, CO and an adatom, a finer k-mesh than the energies' moved an energy of adsorption by up to 0.010 eV (0.7%), a wider cell (where the site was the same) by 0.01 eV (0.8%), and more held layers by 0.04 eV (3.3%), where the percentages are of those energies' mean size. By rev-vdW-DF2's static energies this ending would take up more Si even at the film's Si-poor limit, so a lone fragment here binds to a face that would probably be partly covered. The solid TiSi2 of a cycle's reactions is the usual form, against which this one's static energy is -0.015 eV an atom in rev-vdW-DF2. The film is taken to be this form of the crystal, though it may grow in another, or be amorphous.", "method": "Plane-wave PAW DFT. rev-vdW-DF2 made the structures and vibrations, from starts that learned potentials proposed, and r²SCAN+rVV10, optB88-vdW and RPBE are single points on those structures. optB88-vdW is close kin to rev-vdW-DF2, so their agreement shows little, and RPBE has no dispersion, so it binds large fragments too weakly. A star marks what is adsorbed. Each fragment is alone in its cell on a clean face, where a film that grows is crowded and rough. Energies are electronic, with no zero-point energy unless they say so. The slab is Ti30Si60, with its lowest 50 atoms held, in a cell of 1.36 nm² by 25 Å, with a dipole correction. Its k-mesh is 2×2 shifted for structures and 3×3 for energies, which are extrapolated from a Gaussian smearing of 0.2 eV. Each energy had a search for lower electronic states. rev-vdW-DF2's also tested for a magnet, and the other methods have spin only where it found one. Free molecules and solids were relaxed in rev-vdW-DF2 too, in cells and meshes of their own, and each method has one cutoff for them and the slab. Atoms count as bonded within 1.22 times the sum of their covalent radii plus 0.1 Å, and hollows of different stacking aren't told apart. Wavenumbers are with the slab held still, so by the reduced mass the stretch of a bond to one of its atoms is too low, by up to about half where that atom is much the lighter.", "search": "The learned potential PET-MAD relaxed 40 starts, which were made by bringing the free molecule down onto the face, so a form that lies behind a barrier isn't among them. It then tried 16 changes to the lowest. Another learned potential relaxed 96 more starts. DFT relaxed 4 of the proposed structures.", "known_errors": ["Against 9 binding energies of H, O and small molecules on Ru, Rh and Ir, derived from measurements, the mean absolute error was 0.33 eV (29% of the mean size) in rev-vdW-DF2, 0.49 (43%) in r²SCAN+rVV10, 0.33 (29%) in optB88-vdW and 0.29 (25%) in RPBE. In rev-vdW-DF2, all of them were too strong. RPBE's error is mostly that of NH₃ and two alkanes, which it binds too weakly or not at all. In rev-vdW-DF2, 7 differences between them of over 0.2 eV (0.61 on average) were 25% off, and 100% had the right sign. So rev-vdW-DF2 missed our pass mark (0.2 eV and 25%, with differences under 50% off and 85% right in sign). Trends between faces are barely tested. No measured case had a halogen, a precursor or a large ligand, or was on Mo or a compound.", "A random 75 early fragments were searched again, about three times as hard and from another seed. In rev-vdW-DF2 that found a state over 0.1 eV lower (3% of a mean formation energy) in 6 of them, by at most 0.8 eV. The larger ones among them had had about 50 to 65 starts on PET-MAD, where later ones have 112."], "adsorption_energy_eV": {"reaction": "SiH3F(g) → SiH3F*", "rev-vdW-DF2": -0.37, "r²SCAN+rVV10": -0.38, "optB88-vdW": -0.36, "RPBE": 0.15, "range": "0.53 eV, 168% of their mean size (0.02 eV without RPBE)", "signs": "differ, but only by RPBE's"}, "formation_energy_eV": {"reaction": "HF(g) + SiH4(g) → SiH3F* + H2(g)", "rev-vdW-DF2": -1.47, "r²SCAN+rVV10": -1.54, "optB88-vdW": -1.52, "RPBE": -0.83, "range": "0.71 eV, 53% of their mean size (0.07 eV without RPBE)", "signs": "agree"}, "desorption": {"about": "Whole, by detailed balance with an ideal gas, assuming that every collision sticks with no barrier, on 15 sites a nm². It may react sooner. The adsorbate's atoms vibrate harmonically on a rigid slab, with imaginary modes and those under 50 cm⁻¹ raised to that, which understates the entropy of what is loosely bound.", "°C": [200, 300, 400], "rev-vdW-DF2_zero_point_change_on_adsorbing_eV": 0.02, "free_energy_of_adsorption_at_10_Pa_eV": {"rev-vdW-DF2": [0.77, 1.0, 1.22], "r²SCAN+rVV10": [0.76, 0.99, 1.21], "optB88-vdW": [0.78, 1.01, 1.23]}, "log10_rate_constant_per_s": {"rev-vdW-DF2": [12.3, 12.8, 13.1], "r²SCAN+rVV10": [12.1, 12.7, 13.0], "optB88-vdW": [12.4, 12.9, 13.2], "range": [0.3, 0.2, 0.2]}, "unbound_at_this_structure_or_too_weakly_bound_for_a_rate_in": ["RPBE"]}, "in_rev-vdW-DF2": {"bonded": "Si to 1 Si and 1 Ti; H to 1 Ti", "bonds_to_the_slab_Å": {"Si2–Si(s)": [2.89], "Si2–Ti(s)": [3.15], "H4–Ti(s)": [1.91]}, "own_bonds_Å": {"F1–Si2": 1.63, "Si2–H3": 1.48, "Si2–H4": 1.54, "Si2–H5": 1.48}, "bader_charge_e": -0.14, "bader_charges_e": {"F1": -0.86, "Si2": 2.72, "H3": -0.65, "H4": -0.7, "H5": -0.65}, "work_function_eV": {"clean": 4.95, "with_it": 5.12}, "d_band_centre_of_the_bonded_atoms_when_clean_eV": 1.01, "largest_move_of_a_slab_atom_Å": 0.13, "wavenumbers_cm-1": "22 66 85 126 212 234 659 764 768 800 819 1041 1957 2176 2203", "poses_and_their_eV_above_it_on_the_structures_mesh": [["Si to 1 Si and 1 Ti; H to 1 Ti", 0.0], ["Si to 1 Ti; H to 1 Ti", 0.1]], "structure_Å": "F1 0.00 0.00 3.29; Si2 -0.67 -0.81 2.05; H3 -2.12 -0.50 2.11; H4 0.13 -0.05 0.97; H5 -0.24 -2.22 2.21; Ti(s) 0.04 -0.07 -0.93; Si(s) -1.69 -2.06 -0.35"}, "run_times": ["a search for a fragment's poses with the learned potential PET-MAD (95 atoms): 337 s on 16 vCPUs (Intel Xeon).", "relaxations with a learned potential, and not DFT (95 atoms): 11 s on one shared H100.", "rev-vdW-DF2 relaxation of a slab, 5 runs (90 to 95 atoms): 52 to 294 s each on 16 vCPUs (AMD EPYC, Intel Xeon).", "rev-vdW-DF2 single point on a slab, with a search for lower electronic states, 3 runs (90 to 95 atoms): 31 to 550 s each on 16 vCPUs (AMD EPYC, Intel Xeon).", "r²SCAN+rVV10 single point on a slab, with a search for lower electronic states, 2 runs (90 to 95 atoms): 119 to 146 s each on 16 vCPUs (AMD EPYC).", "optB88-vdW single point on a slab, with a search for lower electronic states, 2 runs (90 to 95 atoms): 33 to 71 s each on 16 vCPUs (AMD EPYC, Intel Xeon).", "RPBE single point on a slab, with a search for lower electronic states, 2 runs (90 to 95 atoms): 44 to 98 s each on 16 vCPUs (AMD EPYC, Intel Xeon).", "rev-vdW-DF2 force constants of an adsorbate by finite differences in the DFT code (95 atoms): 497 s on 16 vCPUs (AMD EPYC)."]}